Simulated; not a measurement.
{"formula": "Zr2Co3Zn", "space_group": "R-3m", "property": "orbital make-up of the electronic states", "method": {"name": "r²SCAN, with Löwdin's projections of the states", "program": "our DFT code", "known_error": "In our tests on 61 crystals, our DFT code and VASP agreed within 0.05 eV on a centre and 1 point on a share nine times in ten, but another choice of orbitals often changes a share by 10 to 60% of itself, and typically moves a centre by 0.1 eV, or by 0.3 for an early metal's d and 0.7 for a metal's p."}, "notes": ["Our DFT code projects the states on free atoms' orbitals, made orthogonal by Löwdin's method, and our own script averages over energy, so counts and shares are approximate.", "A shell's centre is the mean energy of the middle 80% of its filled states, over all its element's atoms, and its marks are the means around their 10% and 90% points. Its count includes its share of the bonds, so a formally empty shell has one too.", "In our tests against measurement (in arXiv:1505.05245 and arXiv:2007.11150), r²SCAN put the d states of Zn and Cd 1.6 to 3.2 eV too high.", "Energies are from the Fermi level, and states are counted down to −12 eV, or −17 for Zr 4d and Zn 3d. A shell may have gaps between its marks, so its centre is a mean and needn't be a level. Weight in a distant band can pull a mark far out, and the centre too.", "Densities of states are of both spins, and are converged to about 5%, except beside narrow peaks and in dips. Those at the Fermi level are averaged over about 0.1 eV, so beside a steep edge they take in its tail.", "The rest of the states lies in shells that aren't named, such as most elements' outer s, or in no orbital, as between the atoms. Most metals' empty p shells aren't projected on, so their neighbours' counts and shares take in part of that weight.", "The remaining notes are on the crystal's structure and ground state.", "r²SCAN puts the magnetic metals Cr, Fe and Co too low in energy beside many of their compounds, so one that has been made can seem unstable, most of all where that element is among its competing phases.", "r²SCAN can give a metal moments that are too large, or that the real one lacks, and can choose the wrong order."], "values": {"filled_shells": {"Zr 4d": {"electrons_per_atom": 3.3, "centre_eV": -2.21, "lower_mark_eV": -5.0, "upper_mark_eV": -0.3}, "Co 3d": {"electrons_per_atom": 7.7, "centre_eV": -2.67, "lower_mark_eV": -4.2, "upper_mark_eV": -1.1}, "Zn 3d": {"electrons_per_atom": 9.9, "centre_eV": -7.43, "lower_mark_eV": -7.6, "upper_mark_eV": -7.2}}, "states_at_the_fermi_level_per_eV_per_atom": 1.0, "mean_states_per_eV_per_atom_in_ranges_from_the_fermi_level": {"−1.5 to 0 eV": 0.8, "−0.3 to 0 eV": 0.84, "0 to 0.3 eV": 0.87, "0 to 1.5 eV": 1.15}, "shares_at_the_fermi_level_percent": {"Co 3d": 44, "Zr 4d": 43, "the rest": 13}, "states_at_the_fermi_level_per_eV_per_atom_of_its_element": {"Zr 4d": 1.29, "Co 3d": 0.87, "Zn 3d": 0.028}}, "structure": {"cell": {"a": 4.916, "c": 12.667}, "sites": [["Zr", "6c", 0, 0, 0.3832], ["Co", "9d", 0.5, 0, 0.5], ["Zn", "3a", 0, 0, 0]], "relaxed_in": "r²SCAN", "starting_structure": "a calculated one from the Alexandria database"}, "ground_state": {"method": "r²SCAN", "program": "our DFT code", "energy_above_hull_meV_per_atom": 62, "magnetic_order": "ferromagnetic"}, "notes_on_the_results": {"notes": ["Within 1.5 eV of the Fermi level the density of states, per eV and atom and averaged over about 0.1 eV, is highest (1.75) at +1.00 eV. It stays above half of that from +0.28 to +1.28 eV. Within 1.5 eV of the Fermi level it is lowest (0.47) at −0.80 eV."]}, "run_times": {"this_property": ["Our DFT code, r²SCAN single point with density of states (6 atoms, 9×9×9 k-mesh, 16×16×16 k-mesh for the density of states, spin-polarised): 18 s on 16 vCPUs (AMD EPYC)."]}}